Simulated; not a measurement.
{"formula": "Li2Y5In9", "space_group": "P4/nmm", "property": "pair of antisites", "of": {"defect": "In and Li on each other's sites", "charge": 0}, "method": {"name": "r²SCAN supercell, relaxed in a fixed cell", "program": "dft", "known_error": "It wasn't checked against measurement; in our tests larger cells changed it by up to 0.52 eV, and may change it by more where the two atoms aren't neighbours or leave their sites."}, "notes": ["Two nearby atoms of unlike elements, from among In, Li and Y, were exchanged in a supercell of 64 atoms that repeats every 10.2 Å, and all atoms were relaxed in the fixed cell.", "An element's sites are numbered in the order in which the structure lists them."], "values": {"energy_to_exchange_two_nearby_atoms_eV": 0.93}, "structure": {"origin_choice": 2, "cell": {"a": 10.171, "c": 15.172}, "sites": [["Li", "4f", 0.75, 0.25, 0.0911], ["Li", "4f", 0.75, 0.25, 0.4001], ["Y", "2c", 0.25, 0.25, 0.1986], ["Y", "2c", 0.25, 0.25, 0.6681], ["Y", "8j", 0.0318, 0.0318, 0.8732], ["Y", "8j", 0.0344, 0.0344, 0.3726], ["In", "2c", 0.25, 0.25, 0.4098], ["In", "2c", 0.25, 0.25, 0.8812], ["In", "8i", 0.25, -0.0017, 0.5252], ["In", "8i", 0.25, 0.0239, 0.0287], ["In", "8i", 0.25, 0.5426, 0.7306], ["In", "8i", 0.25, 0.5513, 0.2311]], "relaxed_in": "r²SCAN", "starting_structure": "a measured one from the Crystallography Open Database"}, "ground_state": {"method": "r²SCAN", "program": "dft", "energy_above_hull_meV_per_atom": 0, "magnetic_order": "none"}, "notes_on_the_results": {"notes": ["The cheapest pair is In4–Li1 (2.94 Å), whose exchange takes 0.93 eV.", "The mean distance to the atoms that were nearest to each site goes from 3.21 to 3.19 Å with Li on In4's site (5 In and 4 Y, which end at 2.74 to 3.37 Å) and from 2.90 to 2.95 Å with In on Li1's site (2 Li and 3 In, which end at 2.74 to 3.10 Å). Those atoms are each site's nearest before the swap, and needn't be so afterwards.", "A learned potential (PET-OMat) gave DFT its first guesses, and found no other low minimum by pushing the atoms around this pair, leaving aside any in which it goes back. Also relaxed: In3–Li2 (2.77 Å), at the same energy; In4–Li1 (3.33 Å), 0.02 eV higher; In3–Li2 (3.16 Å), 0.02 eV higher; In2–Li2 (6.64 Å), 0.12 eV higher; In1–Li1 (7.02 Å), 0.12 eV higher; In3–Li1 (6.35 Å), 0.18 eV higher; In4–Li2 (6.29 Å), 0.18 eV higher; Li1–Y1 (5.34 Å), 0.18 eV higher; In4–Li2 (7.08 Å), 0.19 eV higher; In3–Li1 (7.05 Å), 0.19 eV higher; Li1–Y2 (6.26 Å), 0.19 eV higher; Li2–Y1 (5.93 Å), 0.20 eV higher; and 12 more. Part of that comparison is only on the relaxation's coarser k-points. Further pairs were relaxed only with that potential, which puts In1–Y1 (3.20 Å), In2–Y3 (3.14 Å), In1–Y4 (3.15 Å) and 22 more higher, though it can misrank them, but can't rule out In2–Y2 (3.23 Å)."]}, "run_times": {"this_property": ["The learned potential PET-OMat, relaxations of a supercell with an antisite pair (64 atoms, 51 defect positions): 90 s on 16 vCPUs (AMD EPYC).", "r²SCAN relaxation in a fixed cell, 26 runs (64 atoms, 18 k-points): from 68 s (4 steps) to 5.6 min (6 steps) on 16 vCPUs, summing to 46 min.", "r²SCAN single point, 9 runs (64 atoms): from 17 s (18 k-points) to 3.1 min (96 k-points) on 16 vCPUs, summing to 18 min.", "Together these used 17 vCPU-hours.", "Its runs, timed or not, include those on the perfect crystal."]}}